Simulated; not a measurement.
{"formula": "BiOI", "space_group": "P4/nmm", "property": "the band gap in the modified Becke–Johnson potential, a semilocal stand-in for a hybrid", "method": {"name": "the mBJ potential, starting from the crystal as relaxed in r²SCAN+rVV10", "program": "VASP 6.6.1", "run_in": "mBJ", "in_general": "Tran and Blaha's potential (2009) is made for gaps. It is self-consistent on the ground state's structure and magnetic order, without spin–orbit coupling. In our tests against measured gaps, it erred by 0.2 eV without bias for 29 common s–p semiconductors, where r²SCAN was 0.55 too low. mBJ averaged 0.7 too low for wide-gap insulators, 0.4 for empty d shells and 1.3 for copper(I). Open d shells can be far off. VASP gives the potential and its levels, and our own scripts find the band edges.", "caveats": ["The authors of mBJ fitted its two parameters to the measured band gaps of 23 solids, and this crystal may have been among them."]}, "structure": {"origin_choice": 2, "cell": {"a": 3.99, "c": 9.239}, "sites": [["Bi", "2c", 0.25, 0.25, 0.1319], ["O", "2a", 0.75, 0.25, 0], ["I", "2c", 0.25, 0.25, 0.6689]], "relaxed_in": "r²SCAN+rVV10", "starting_structure": "a measured one from the Crystallography Open Database"}, "values": {"band_gap_in_mBJ_in_eV": 2.37, "excess_of_the_least_direct_gap_over_the_band_gap_in_mBJ_in_eV": 0.25}, "notes_on_the_results": {"notes": ["Band gap in mBJ, by VASP, on the structure that r²SCAN+rVV10 gave: 2.37 eV, indirect, from a point near k = (0.42, 0, 0.5) to Z. The least direct gap is 2.62 eV, at Z. Here k is in the reciprocal axes of the conventional cell.", "The potential's strength c, which follows from the cell's mean of |∇ρ|/ρ, is 1.28. Becke and Johnson's own potential has c = 1.", "Band gap in r²SCAN+rVV10 itself, by our DFT code in the ground state: 1.90 eV, indirect, from a point near k = (0.42, 0, 0.5) to Z."]}, "run_times": {"this_calculation": ["VASP, mBJ ground state and band-edge search (6 atoms, 64 k-points): 79 s on 16 vCPUs (Intel Xeon)."]}}